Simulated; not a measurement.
{"formula": "SrCa3Ge2", "space_group": "Pmc2_1", "property": "point defect", "of": {"defect": "N on Ge's site", "site": ["Ge", "2b", 0.5, 0.1489, 0.2795]}, "method": {"name": "HSE06 supercell at one k-point, with the atoms held where r²SCAN left them after a search in PBEsol, and corrected for its size", "program": "VASP 6.6.1, with our DFT code for the band gap and the permittivities, our DFT code for the step to the valence-band top, and pydefect 0.10.1 for the correction", "known_error": "Twenty donors' levels were 0.13 eV from measured ones on average, but the eight deeper than 0.1 eV were 0.3 off and the worst 1.2. Any check of this hybrid's levels against measurement, here or in the notes, used r²SCAN's step from the supercell's highest filled level to the valence-band top. None was repeated with the hybrid's own step, which is used here. That step is calculated in our DFT code, and is taken to be the same in VASP."}, "notes": ["Charges from +1 to −1 were calculated, in a supercell of 48 atoms whose images lie 12.0 Å apart. There, at one mean-value k-point, away from Γ, VASP relaxed twelve defect structures with PBEsol, and then, with r²SCAN, the best at each charge that the defect held. A relaxation stops, often at its first step in the second functional, once it is predicted to gain under 4 meV more in the first or 8 meV in the second, and that gain is counted. One that runs out of steps may have up to 50 meV left. The size correction (after Kumagai and Oba) uses a static permittivity of 23 to 26 by axis. Of two sites it is on the one that is lowest at a charge of +1, by 0.23 eV in PBEsol. Its other charges were started only there, and on another site its levels may differ.", "Only the nearest neighbours are listed, so longer bonds may be left out."], "structure": {"cell": {"a": 4.894, "b": 9.051, "c": 7.909}, "sites": [["Sr", "2a", 0, 0.071, 0], ["Ca", "2a", 0, 0.33, 0.3693], ["Ca", "2b", 0.5, 0.1798, 0.6684], ["Ca", "2b", 0.5, 0.4262, 0.0429], ["Ge", "2a", 0, 0.3563, 0.7557], ["Ge", "2b", 0.5, 0.1489, 0.2795]], "relaxed_in": "r²SCAN", "starting_structure": "a calculated one from the Alexandria database"}, "values": {"host_band_gap_eV": 0.82, "stable_charges": [1, 0], "transition_levels": [{"charges": "+1/0", "above_valence_band_eV": 0.5, "below_conduction_band_eV": 0.32}]}, "ground_state": {"method": "r²SCAN", "program": "our DFT code", "energy_above_hull_meV_per_atom": 6, "magnetic_order": "none"}, "notes_on_the_results": {"notes": ["VASP then ran HSE06 on three of the defect's structures and on the perfect cell, with the atoms held. Those are the states that were stable in r²SCAN or might become so, and the hybrid hasn't tested any other charge. The valence-band top is the perfect cell's highest level, moved by HSE06's own step from its k-point to the true top, and the gap of 0.8 eV is HSE06's by our DFT code. The step from the perfect cell's highest filled level to the valence-band top is 0.12 eV, by two HSE06 runs in our DFT code on r²SCAN's structures: the perfect supercell at its one k-point, and the crystal's own cell on a k-mesh. Having only one k-point shifts that level, usually downwards through the exact exchange, and counting the step from it cancels that error.", "As the Fermi level rises through the gap, the defect's charge goes from +1 to 0. (+1/0) lies 0.50 eV above the valence-band top and 0.32 eV below the conduction-band bottom. No negative state was found to be stable in the gap (though the crossing (0/−1) lies only 0.13 eV inside the conduction band).", "Counting from the valence-band top, the study from r²SCAN's energies, in the same gap, has (+1/0) at 0.46 eV.", "At a charge of +1, it has 5 Ca at 2.34 to 2.39 Å, where Ge had 5 Ca at 3.03 to 3.13 Å and 4 Sr at 3.37 to 3.60 Å (of which 4 Sr are now 4.69 to 4.71 Å away and 1 Ca is now 4.98 Å away), and lies 1.8 Å off the site. At a charge of 0, with one unpaired electron and 44% of the atoms' spin on one N and one Ca, it has 5 Ca at 2.31 to 2.36 Å, where Ge had 5 Ca at 3.03 to 3.13 Å and 4 Sr at 3.37 to 3.60 Å (of which 4 Sr are now 4.75 Å away and 1 Ca is now 5.12 Å away), and lies 1.9 Å off the site.", "The remaining notes are on the crystal's structure and ground state.", "At its size, the gap in r²SCAN is typically 20 to 40% too narrow, by our tests, and can be under half the real one."]}, "run_times": {"this_property": ["Our DFT code, r²SCAN single point (12 atoms, 45 k-points): 31 s on 4 vCPUs (Intel Xeon).", "Our DFT code, HSE06 single point with band energies (12 atoms, 54 k-points, bands at 2 k-points): 3.1 min on 16 vCPUs (AMD EPYC).", "Our DFT code, r²SCAN single point with band energies (12 atoms, 72 k-points, bands at 4 k-points): 28 s on 4 vCPUs (Intel Xeon).", "Our DFT code, r²SCAN DFPT Γ-point phonons, permittivity and Born charges with their ground state (12 atoms, 108 k-points, further k-points of its own for the field's response): 2.1 min on 16 vCPUs (AMD EPYC).", "pydefect, finite-size charge corrections, 13 runs: 2 to 3 s each on 4 vCPUs (AMD EPYC), summing to 27 s.", "Our DFT code, HSE06 single point of the perfect supercell for the step to the valence-band top (48 atoms, 1 k-point): 13 s on 16 vCPUs (Intel Xeon).", "Our DFT code, HSE06 single point with band edges for the step to the valence-band top (12 atoms, 60 k-points): 74 s on 16 vCPUs (Intel Xeon).", "Its runs, timed or not, include those on the perfect crystal, and the semilocal search for the defect's structures."]}}